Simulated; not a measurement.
{"formula": "CuTa2F12", "space_group": "P-1", "property": "Bader charges", "method": {"name": "r²SCAN+U+rVV10 (U = 3 eV on Cu), with Bader's analysis of the density", "program": "our DFT code", "known_error": "In our tests on over 100 crystals, our DFT code's and VASP's mean charges of an element differed by 0.01 e in the median, and by about 0.3 e at most, in perchlorates, where our DFT code's match a calculation with all the electrons."}, "notes": ["Sites are numbered by element in the order of the structure's list, and are given only where an element's atoms differ by 0.05 e or more.", "A Bader charge is not an oxidation state: in a salt it's usually smaller, and in an alloy it also counts how the atoms share the space.", "Our own script averages the atoms' charges, and gives any maximum of the density on a bond between two like atoms of a non-metal or metalloid to those atoms.", "The values leave out spin–orbit coupling.", "The remaining notes are on the crystal's structure and ground state.", "In our tests on five chlorides and bromides, the gap in r²SCAN with a U was up to 1.5 eV too narrow. We have tested no fluoride, whose gap may be several eV too narrow.", "r²SCAN+U+rVV10 can choose the wrong magnetic order, or give one to a crystal that really has none."], "caution": "The crystal's structure or ground state is in some doubt; see the notes after the results.", "structure": {"cell": {"a": 4.931, "b": 5.32, "c": 8.69, "alpha": 74.84, "beta": 88.76, "gamma": 63.41}, "sites": [["Cu", "1a", 0, 0, 0], ["Ta", "2i", 0.2251, 0.5144, 0.7284], ["F", "2i", 0.1937, 0.2582, 0.2823], ["F", "2i", 0.1877, 0.247, 0.9333], ["F", "2i", 0.1935, 0.2604, 0.6278], ["F", "2i", 0.2564, 0.737, 0.8715], ["F", "2i", 0.2928, 0.7434, 0.5485], ["F", "2i", 0.3449, 0.73, 0.2019]], "relaxed_in": "r²SCAN+U+rVV10 (U = 3 eV on Cu)", "starting_structure": "a guess, made by putting other elements into another crystal's structure, and relaxing or resizing it with learned potentials"}, "values": {"mean_charges_e": {"Cu": 1.52, "Ta": 3.28, "F": -0.67}, "charges_of_unlike_sites_e": {"F1": -0.64, "F2": -0.72, "F3": -0.64, "F4": -0.71, "F5": -0.62, "F6": -0.71}, "mean_basin_volumes_Å3": {"Cu": 8.7, "Ta": 8.7, "F": 14.1}}, "ground_state": {"method": "r²SCAN+U+rVV10", "program": "our DFT code", "energy_above_hull_meV_per_atom": 0, "magnetic_order": "ferromagnetic", "kind_of_order_is_decided_in_this_method": false}, "notes_on_the_results": {"notes": ["The remaining notes are on the crystal's structure and ground state.", "The magnetic order is undecided, since the lowest states are too close to rank with confidence."]}, "run_times": {"this_property": ["Our DFT code, r²SCAN+U+rVV10 single point with Bader charges (15 atoms, 224 k-points, spin-polarised): 53 s on 16 vCPUs (AMD EPYC)."]}}